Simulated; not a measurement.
{"formula": "Ni3RuIr3", "space_group": "P6_3/m", "property": "magnetic ground state among collinear orders", "method": {"name": "r²SCAN", "program": "dft", "known_error": "On metals of V to Ni other than oxides and halides in our tests, it told rightly whether a magnet has a net moment or is an antiferromagnet in 82 of 96, made strong magnets' net moments 14% too large on average, and gave moments to 13 of 22 that have no magnetic order. Its competing phases and elements may have used any of our builds. Put on one zero, their energies agreed within 0.13 meV per atom in nine of ten, but about one magnetic run in fifty ended in another state."}, "notes": ["The moments are spins alone, and a site's is that within a sphere whose radius is about 0.4 of its atom's shortest bond.", "The values with spin–orbit coupling rest on a further run, with no atom moved and the spins started along c. All the others leave it out.", "Moments that are too large can reverse the polarisation's sign, as they do in iron.", "In our tests r²SCAN made most magnetic metals' net moments too large, a few by over half. A weak moment can be several times too large, and even a large one may not be real."], "caution": "Some of these results are doubtful; see the notes after them.", "structure": {"cell": {"a": 6.949, "c": 4.244}, "sites": [["Ni", "6h", 0.0409, 0.2281, 0.25], ["Ru", "2c", "1/3", "2/3", 0.25], ["Ir", "6h", 0.4622, 0.3724, 0.25]], "relaxed_in": "r²SCAN", "starting_structure": "a calculated one from the Alexandria database"}, "values": {"magnetic_order": "ferromagnetic", "kind_of_order_is_decided_in_this_method": true, "net_moment_μB_per_formula_unit": 2.14, "magnetisation_T": 0.28, "site_moments_μB": {"Ni": 0.58, "Ir": 0.17}, "spin_polarisation_at_fermi_level_percent": -22, "with_spin_orbit": {"sizes_of_spin_moments_μB": {"Ni": 0.55, "Ir": 0.16}, "net_spin_moment_μB_per_formula_unit": 2.02}, "without_it_on_the_same_k_points": {"sizes_of_spin_moments_μB": {"Ni": 0.59, "Ir": 0.18}, "net_spin_moment_μB_per_formula_unit": 2.17}, "list_of_orders": [{"order": "parallel spins", "energy_meV_per_magnetic_atom": 0}, {"order": "spins opposed in none of the Ni–Ni pairs at 2.53 Å, none at 2.58 Å and 2/3 at 4.61 Å (0.4 μB on Ni)", "energy_meV_per_magnetic_atom": 8.2}, {"order": "spins opposed in none of the Ni–Ni pairs at 2.53 Å, half at 2.58 Å and half at 4.61 Å (0.4 μB on Ni)", "energy_meV_per_magnetic_atom": 8.3}, {"order": "spins opposed in all of the Ni–Ni pairs at 2.53 Å, none at 2.58 Å and none at 4.61 Å (0.3 μB on only 2/3 of the Ni)", "energy_meV_per_magnetic_atom": 11.8}]}, "ground_state": {"method": "r²SCAN", "program": "dft", "energy_above_hull_meV_per_atom": 70}, "notes_on_the_results": {"notes": ["By their coarse meshes of k-points, the list's energies can be several meV off.", "The polarisation is averaged over about 0.1 eV, and is negative since it favours the minority spin.", "This is the lowest state found from ten collinear starts. The list's distances and energies, per Ni, are from rougher runs with fewer k-points, on the structure relaxed from parallel spins. With the two compared states relaxed and with the full k-points, the best other state lies 6.9 meV per Ni higher. The list leaves out the state without moments, which lies at +12.1."]}}